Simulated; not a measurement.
{"formula": "BaGeTeO6", "space_group": "P-6c2", "property": "relaxed structure and formation energy", "method": {"name": "r²SCAN", "program": "dft", "known_error": "On oxides and halides in our tests, it missed measured formation enthalpies by 0.07 eV per atom and volumes by 1% on average. Its competing phases and elements may have used any of our builds. Put on one zero, their energies agreed within 0.13 meV per atom in nine of ten, but about one magnetic run in fifty ended in another state."}, "notes": ["A learned potential took the relaxation's first steps, and DFT finished it. No distortion of lower symmetry was looked for, except any that an order of spins or orbitals brings, so the crystal may be unstable against one.", "The values with spin–orbit coupling rest on a further run, with no atom moved. All the others leave it out.", "The hull is built from a list of measured and predicted phases of these elements, in the same method. Most of those were relaxed by a learned potential and then loosely by DFT, which in a few left the potential's cell as it was.", "Our list of phases has no other structure of this formula, so none was compared.", "The gap in r²SCAN is typically 20 to 30% too narrow, by our tests."], "structure": {"cell": {"a": 5.109, "c": 11.669}, "sites": [["Ba", "2b", 0, 0, 0.25], ["Ge", "2c", "1/3", "2/3", 0], ["Te", "2e", "2/3", "1/3", 0], ["O", "12l", 0.0039, 0.3885, 0.093]], "relaxed_in": "r²SCAN", "before_relaxation": {"source": "a calculated one from the Open Quantum Materials Database", "space_group": "P-6c2", "cell": {"a": 5.131, "c": 11.473}, "sites": [["Ba", "2b", 0, 0, 0.25], ["Ge", "2c", "1/3", "2/3", 0], ["Te", "2e", "2/3", "1/3", 0], ["O", "12l", 0.004, 0.3899, 0.0961]]}}, "values": {"formation_energy_eV_per_atom": -1.963, "energy_above_hull_meV_per_atom": 0, "cohesive_energy_eV_per_atom": 4.77, "band_gap_eV": 3.86, "gap_is_direct": false, "least_direct_gap_eV": 4.15, "density_g_per_cm3": 5.46, "volume_Å3_per_atom": 14.66, "magnetic_order": "none", "formation_energy_with_spin_orbit_eV_per_atom": -1.955, "band_gap_with_spin_orbit_eV": 3.87, "least_direct_gap_with_spin_orbit_eV": 4.14, "dimensions_of_bonding": 3, "is_polar": false, "nearest_neighbours_Å": {"Ge–O": 1.91, "Te–O": 1.93, "Ba–O": 2.69}, "neighbours": {"Ba": "6 O at 2.69 Å [BaO₆ trigonal prism; 6 more O at 3.63 Å]", "Ge": "6 O at 1.91 Å [GeO₆ octahedron, angles 80 to 100°]", "Te": "6 O at 1.93 Å [TeO₆ octahedron, angles 79 to 100°]", "O": "1 Ge at 1.91 Å, 1 Te at 1.93 Å (Ge–O–Te 100°) and 1 Ba at 2.69 Å"}, "lowest_mixture_of_other_formulas": [{"formula": "BaTeO4", "space_group": "Pbcn", "share_of_atoms": 0.667, "formation_energy_eV_per_atom": -1.948, "structure_is_from": "the Materials Project"}, {"formula": "GeO2", "space_group": "P4_2/mnm", "share_of_atoms": 0.333, "formation_energy_eV_per_atom": -1.818, "structure_is_from": "the Materials Project"}], "energy_above_that_mixture_meV_per_atom": -58}, "notes_on_the_results": {"notes": ["Through its 6 O, Ba shares corners with 6 Ge and 6 Te. Through its 6 O, Ge shares edges with 3 Te, and corners with 6 Ba. Through its 6 O, Te shares edges with 3 Ge, and corners with 6 Ba.", "The formation energy is relative to bcc Ba, diamond Ge, trigonal Te and O₂ molecules.", "The relaxed crystal is itself among the listed phases, one from OQMD.", "No moments survive from a start with parallel spins.", "The band gap is indirect, from K to Γ. The least direct gap lies at Γ."]}, "run_times": {"relaxation_and_ground_state": ["r²SCAN single point, 3 runs (18 atoms): from 9 s (32 k-points) to 26 s (256 k-points) on 4 vCPUs (AMD EPYC), summing to 57 s.", "r²SCAN relaxation (18 atoms, 50 k-points, 5 steps): 20 s on 4 vCPUs (AMD EPYC).", "r²SCAN single point with band energies, 2 runs (18 atoms, 50 k-points): 16 s (bands at 12 k-points) and 28 s (bands at 36 k-points) on 4 vCPUs (AMD EPYC).", "r²SCAN+SOC single point with band energies (18 atoms, 32 k-points, bands at 10 k-points): 16 s on 16 vCPUs (Intel Xeon).", "Together these used 12 vCPU-minutes."]}}